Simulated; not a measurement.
{"formula": "VMn3Ir4", "space_group": "Pmmm", "property": "Mössbauer parameters", "of": {"nucleus": "193Ir"}, "method": {"name": "r²SCAN", "program": "dft", "known_error": "These runs use the DFT code's usual PAW data, as the ground state did."}, "notes": ["The hyperfine field rests on the calculated magnetic order, leaves out its orbital and dipolar parts, which can be as large, and isn't given as a value. It has hardly been tested at this nucleus, and may be several times off.", "Spin–orbit coupling is left out, which can move the gradients at and beside Ir. In our tests it moved some heavy elements' by next to nothing, and Bi's in Bi₂Se₃ by over half.", "The gradients are those of the magnetic state, whose order, uneven filling of the orbitals or slight distortion can give a site a gradient or an asymmetry that the structure's symmetry forbids.", "The remaining notes are on the crystal's structure and ground state.", "r²SCAN can give a metal moments that are too large, or that the real one lacks, and can choose the wrong order.", "r²SCAN's large moments on Mn made several metals' volumes over 5% too large in our tests."], "structure": {"cell": {"a": 3.548, "b": 3.925, "c": 7.852}, "sites": [["V", "1a", 0, 0, 0], ["Mn", "1c", 0, 0, 0.5], ["Mn", "2r", 0, 0.5, 0.2549], ["Ir", "1f", 0.5, 0.5, 0], ["Ir", "1h", 0.5, 0.5, 0.5], ["Ir", "2s", 0.5, 0, 0.2452]], "relaxed_in": "r²SCAN", "starting_structure": "a calculated one from the Alexandria database"}, "values": {"sites": {"Ir1": {"isomer_shift_mm_per_s": 0.96, "quadrupole_splitting_mm_per_s": 1.78, "Vzz_1e21_V_per_m2": 11.2, "asymmetry": 0.39, "Vzz_axis": "along a", "contact_hyperfine_field_T": null}, "Ir2": {"isomer_shift_mm_per_s": 0.67, "quadrupole_splitting_mm_per_s": 1.97, "Vzz_1e21_V_per_m2": 12.7, "asymmetry": 0.21, "Vzz_axis": "along a", "contact_hyperfine_field_T": null}, "Ir3": {"isomer_shift_mm_per_s": 0.85, "quadrupole_splitting_mm_per_s": 2.11, "Vzz_1e21_V_per_m2": 13.6, "asymmetry": 0.1, "Vzz_axis": "along a", "contact_hyperfine_field_T": null}}, "mean_isomer_shift_mm_per_s": 0.83}, "ground_state": {"method": "r²SCAN", "program": "dft", "energy_above_hull_meV_per_atom": 12, "magnetic_order": "antiferromagnetic"}, "notes_on_the_results": {"notes": ["The parameters are for atoms at rest. Velocities are for the γ ray of 73 keV. The splitting has the sign of eQVzz, for the ground level's tabulated quadrupole moment Q of +751 mb (Stone, IAEA, INDC(NDS)-0833, 2021). A site's number counts its element's sites in the structure's order.", "At Ir1 the calculation gives a contact hyperfine field of zero.", "At Ir2 the calculation gives a contact hyperfine field of size 11.7 T.", "At Ir3 the calculation gives a contact hyperfine field of size 34.2 T.", "By Löwdin's projections in the DFT code, Ir1's d orbitals hold 8.01 electrons, and dxy + dx²−y² − (dxz + dyz)/2 − dz² is −0.09, with z along the axis of Vzz; Ir2's d orbitals hold 8.10 electrons, and dxy + dx²−y² − (dxz + dyz)/2 − dz² is −0.07, with z along the axis of Vzz; Ir3's d orbitals hold 8.05 electrons, and dxy + dx²−y² − (dxz + dyz)/2 − dz² is −0.07, with z along the axis of Vzz. These counts move charge from anions to cations, so they compare only between sites with like neighbours, and to about 0.03 electron. A positive imbalance makes Vzz more positive, but uneven p orbitals, which aren't counted, often outweigh it.", "The isomer shift is against Ir metal, from the density at the nucleus by a straight line that is fitted to the measured shifts of 7 sites. So few sites make the known error itself unsure, and five of them are complex ions, which we calculated in salts of our own choice."]}, "run_times": {"this_property": ["r²SCAN single point with electric field gradients (16 atoms, 858 k-points, spin-polarised): 2.4 min on 16 vCPUs (Intel Xeon).", "r²SCAN single point with electric field gradients on a coarser k-mesh as a check (16 atoms, 392 k-points, spin-polarised): 73 s on 16 vCPUs (Intel Xeon).", "r²SCAN single point (16 atoms, 392 k-points, spin-polarised): 48 s on 16 vCPUs (AMD EPYC).", "Together these used 70 vCPU-minutes."]}}